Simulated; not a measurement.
{"formula": "In2GeI8", "space_group": "C2/m", "property": "relaxed structure and formation energy", "method": {"name": "r²SCAN+rVV10", "program": "our DFT code", "known_error": "On crystals of molecules or chains in our tests, it missed measured formation enthalpies by 0.07 eV per atom and volumes by 3% on average. Its competing phases and elements may have used any of our builds. Put on one zero, their energies agreed within 0.13 meV per atom in nine of ten, but about one magnetic run in fifty ended in another state."}, "notes": ["The values with spin–orbit coupling rest on a further run, with no atom moved. All the others leave it out. In our tests on six compounds, our DFT code and VASP differed by 0.01 eV per atom on average in the coupling's effect on the formation energy.", "The hull is built from a list of measured and predicted phases of these elements, in the same method. Most of those were relaxed by a learned potential and then loosely by DFT, which in a few left the potential's cell as it was.", "A label such as I1 counts that element's sites, in the structure's order.", "The formation energy is relative to fcc In, diamond Ge and solid I₂.", "The gap of a halide in r²SCAN+rVV10 is typically 25 to 35% too narrow, by our tests."], "caution": "Some of these results are doubtful; see the notes after them.", "values": {"formation_energy_eV_per_atom": -0.501, "energy_above_hull_meV_per_atom": 30, "cohesive_energy_eV_per_atom": 2.41, "band_gap_eV": 1.79, "gap_is_direct": false, "least_direct_gap_eV": 2.0, "density_g_per_cm3": 4.79, "volume_Å3_per_atom": 41.48, "magnetic_order": "none", "formation_energy_with_spin_orbit_eV_per_atom": -0.49, "band_gap_with_spin_orbit_eV": 1.74, "least_direct_gap_with_spin_orbit_eV": 1.79, "dimensions_of_bonding": 1, "is_polar": false, "nearest_neighbours_Å": {"In–I": 2.69, "Ge–I": 3.0}, "neighbours": {"In": "4 I (1 at 2.69, 1 at 2.75 and 2 at 2.77 Å) [InI₄ tetrahedron, angles 100 to 113°]", "Ge": "6 I (4 at 3.00 and 2 at 3.04 Å) [GeI₆ octahedron]", "I1": "1 In at 2.75 Å and 1 Ge at 3.04 Å (In–I–Ge 118°)", "I2": "1 In at 2.69 Å", "I3": "1 In at 2.77 Å and 1 Ge at 3.00 Å (In–I–Ge 83°)"}, "shortest_distances_of_other_pairs_Å": {"In–Ge": 3.82}, "lowest_mixture_of_other_formulas": [{"formula": "InI3", "space_group": "C2/m", "share_of_atoms": 0.727, "formation_energy_eV_per_atom": -0.614, "structure_is_by_analogy": true}, {"formula": "GeI2", "space_group": "R-3m", "share_of_atoms": 0.273, "formation_energy_eV_per_atom": -0.307, "structure_is_from": "the Materials Project"}], "energy_above_that_mixture_meV_per_atom": 30}, "structure": {"cell": {"a": 15.064, "b": 8.604, "c": 7.043, "beta": 91.36}, "sites": [["In", "4i", 0.1718, 0, 0.6088], ["Ge", "2a", 0, 0, 0], ["I", "4i", 0.1761, 0, 0.2193], ["I", "4i", 0.3415, 0, 0.7348], ["I", "8j", 0.0767, 0.2475, 0.7532]], "relaxed_in": "r²SCAN+rVV10", "before_relaxation": {"source": "a calculated one from the Open Quantum Materials Database", "space_group": "C2/m", "cell": {"a": 13.729, "b": 11.507, "c": 7.213, "beta": 96.75}, "sites": [["In", "4i", 0.1987, 0, 0.6554], ["Ge", "2a", 0, 0, 0], ["I", "4i", 0.1914, 0, 0.2666], ["I", "4i", 0.3911, 0, 0.7876], ["I", "8j", 0.0922, 0.1862, 0.7801]]}}, "notes_on_the_results": {"notes": ["DFT reaches this structure both by itself and after a learned potential has taken the relaxation's first steps. No distortion of lower symmetry was looked for, except any that an order of spins or orbitals brings, so the crystal may be unstable against one.", "The crystal's relaxation moved far from the starting structure.", "Through its 4 I, In shares an edge with 1 Ge, and a corner with 1 Ge. Through its 6 I, Ge shares edges with 2 In, and corners with 2 In.", "The strongest bonds, judged by their lengths, form chains, and the shortest contact between those is I–I at 4.16 Å.", "No moments survive from a start with parallel spins.", "The band gap is indirect, from a point near k = (1, 0.33, −0.46) to Γ. The least direct gap lies at a point near k = (0, 0, 0.08). Here k is in the reciprocal axes of the conventional cell."]}, "run_times": {"relaxation_and_ground_state": ["The learned potential PET-MAD, first guess at the structure, which DFT may not use (11 atoms): 10 s on 4 vCPUs (Intel Xeon).", "Our DFT code, r²SCAN+rVV10 single point (11 atoms, 24 k-points, spin-polarised): 10 s on 16 vCPUs (AMD EPYC).", "Our DFT code, r²SCAN+rVV10 single point, 2 runs (11 atoms): 10 s (18 k-points) and 14 s (24 k-points, spin-polarised) on 4 vCPUs (Intel Xeon 6975P-C).", "Our DFT code, r²SCAN+rVV10 relaxation, 3 runs (11 atoms): from 8 s (24 k-points, 2 steps) to 18 s (24 k-points, 10 steps) on 16 vCPUs (AMD EPYC), summing to 35 s.", "Our DFT code, r²SCAN+rVV10 relaxation, 3 runs (11 atoms): from 16 s (18 k-points, 6 steps) to 35 s (90 k-points, 2 steps) on 4 vCPUs, summing to 79 s.", "Our DFT code, r²SCAN+rVV10 single point with band energies, 3 runs (11 atoms, 24 k-points): from 11 s (bands at 20 k-points) to 23 s (bands at 66 k-points) on 4 vCPUs, summing to 53 s.", "Our DFT code, r²SCAN+rVV10+SOC single point with band energies (11 atoms, 18 k-points, bands at 12 k-points): 21 s on 16 vCPUs (AMD EPYC).", "Together these used 29 vCPU-minutes."]}}